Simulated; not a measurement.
{"subject": "Segregation of Ta to the coincidence interface of Ru(0001) with N-terminated WC-type TaN(0001)", "series": ["Guests at the coincidence interface of Ru(0001) with N-terminated WC-type TaN(0001), in which the guest changes", "Ta at the interfaces of Ru (hcp), in which the other material or the faces that meet changes"], "method": "Plane-wave PAW r²SCAN, at a cutoff of 510 eV, with no spin–orbit coupling, zero-point energy or entropy. The periodic cell has 187 sites and one guest for every 1.01 nm² of the interface, 10.8 Å from its images. Its size is fixed, and its second interface, whose atoms are held, is 12.3 Å away across the Ru. The learned potential PET-MAD proposed forms at the interface from 27 starts. r²SCAN relaxed 7 of those forms, mostly the likeliest to be lowest. The perfect crystal, in a cell of 96 sites, was searched likewise. The starts had the guest both on sites and in holes, and an atom that it replaces goes to the perfect crystal. A guest beside a vacancy wasn't tried, and a large one may lie lower there. Nor was it tried on the sites of the TaN or inside that, where it may lie lower. Relaxations ran to 0.015 eV/Å, looser than the program's default, on 4 k-points with a Gaussian smearing of 0.25 eV. Each energy is a single point on 25 k-points, at a smearing of 0.15 eV, with a search for lower electronic states, extrapolated to no smearing. In those the program solves a few k-points and interpolates to the rest, which isn't its default, and the search's trials take a coarser mesh. The other cells' meshes are about as dense. The other methods are such single points on r²SCAN's lowest structures, scaled to their own volume of Ru: PBEsol (480 eV, lengths × 0.9954) and RPBE (480 eV, lengths × 1.0116). Neighbours are an element's atoms up to 1.25 times as far as its nearest. A segregation energy is a form's energy less that of the guest's lowest form in the perfect crystal, so a negative one means that the interface binds it. Whether the guest would dissolve or precipitate isn't tested.", "known_errors": "In our tests on 6 cases at interfaces, twice the area moved the lowest segregation energy by 0.04 eV on average (8% of the mean size, and at most 0.11 eV), and the change in the work of separation by 0.07 eV on average (8% of the mean size, and at most 0.18 eV). Harder searches on other potentials found a form over 0.05 eV lower, in the bulk or at the interface, in none of 20 random cases, and on the faces in 4 of 20. None of those tests had a compound wire or SiO2. ", "lab_check": "Too few measurements could be compared to pass or fail our segregation energies at interfaces. Against the only one, a loosely measured enthalpy at Al's interface with Al₂O₃, r²SCAN bound the guest too weakly, by 57% of the measured size.", "clean_interface": {"method": "r²SCAN", "surface_cells_of_wire_and_partner": [16, 13], "angle_between_their_shortest_lattice_vectors_deg": 13.9, "wire_strain_percent": 0, "partner_principal_strains_percent": [2.2, 2.2], "wire_thickness_A": 12.3, "partner_thickness_A": 10.0, "wire_atoms_in_a_full_layer": 16, "wire_atoms_added_at_the_interface": 0, "wires_outer_layers": [{"atoms": 16, "spacing_from_the_partners_first_layer_A": 1.81}], "pairs_across_the_interface": {"Ru-N": {"shortest_A": 1.97, "within_2.6_A": {"pairs_per_nm2": 18.7, "mean_A": 2.11}}, "Ru-Ta": {"shortest_A": 2.98, "within_3.79_A": {"pairs_per_nm2": 35.5, "mean_A": 3.43}}}, "work_of_separation_J_m2": 3.05, "work_of_parting_one_layer_within_the_wire_J_m2": 5.81, "found_by": "learned potentials' searches over translations and the number of the wire's atoms, with the lowest forms relaxed in r²SCAN. The orientation and termination were chosen, and the interface was kept sharp."}, "in_the_perfect_crystal": [{"form": "in place of Ru", "r²SCAN": {"site_without_the_guest": {"neighbours": "12 Ru at a mean 2.67 Å", "Voronoi_volume_A3": 13.5}, "guest_to_neighbours_A": {"Ru": [2.68, 2.68, 2.68, 2.68, 2.68, 2.68, 2.74, 2.74, 2.74, 2.74, 2.74, 2.74]}, "guest_Voronoi_volume_A3": 14.0, "largest_move_of_the_host_A": 0.03, "guest_Bader_charge_e": 1.4, "guest_Hirshfeld_moment_muB": 0.0}, "PBEsol": {"guest_Hirshfeld_moment_muB": 0.0}, "RPBE": {"guest_Hirshfeld_moment_muB": 0.0}}], "at_the_interface": [{"form": "in place of Ru, 0.9 Å from the plane", "such_places_per_nm2": 2.96, "r²SCAN": {"site_without_the_guest": {"neighbours": "1 N at a mean 2.17 Å and 9 Ru at a mean 2.65 Å", "Voronoi_volume_A3": 12.7}, "guest_off_that_site_A": 0.52, "guest_to_neighbours_A": {"N": [2.07, 2.23, 2.24], "Ru": [2.65, 2.72, 2.72, 2.81, 2.85, 2.87, 2.89, 2.94, 2.95]}, "guest_Voronoi_volume_A3": 12.6, "largest_move_of_the_host_A": 0.23, "guest_Bader_charge_e": 1.81, "guest_Hirshfeld_moment_muB": 0.0, "segregation_energy_eV": -1.78}, "PBEsol": {"guest_Hirshfeld_moment_muB": 0.0}, "RPBE": {"guest_Hirshfeld_moment_muB": 0.0}}, {"form": "in place of Ru, 0.9 Å from the plane", "such_places_per_nm2": 2.96, "r²SCAN": {"site_without_the_guest": {"neighbours": "1 N at a mean 2.12 Å and 9 Ru at a mean 2.69 Å", "Voronoi_volume_A3": 12.8}, "guest_to_neighbours_A": {"N": [2.13, 2.3, 2.35], "Ru": [2.63, 2.76, 2.76, 2.76, 2.77, 2.79, 2.79, 2.82, 2.87], "Ta": [2.86]}, "guest_Voronoi_volume_A3": 12.6, "largest_move_of_the_host_A": 0.18, "guest_Bader_charge_e": 1.73, "guest_Hirshfeld_moment_muB": 0.0, "segregation_energy_eV": -1.53}}, {"form": "in place of Ru, 0.8 Å from the plane (the tightest site)", "such_places_per_nm2": 2.96, "r²SCAN": {"site_without_the_guest": {"neighbours": "2 N at a mean 2.23 Å, 9 Ru at a mean 2.69 Å and 3 Ta at a mean 3.49 Å", "Voronoi_volume_A3": 12.6}, "guest_to_neighbours_A": {"N": [2.11, 2.13], "Ru": [2.68, 2.69, 2.74, 2.75, 2.79, 2.79, 2.8, 2.81, 2.82]}, "guest_Voronoi_volume_A3": 12.8, "largest_move_of_the_host_A": 0.1, "guest_Bader_charge_e": 1.71, "guest_Hirshfeld_moment_muB": 0.0, "segregation_energy_eV": -1.36}}, {"form": "in place of Ru, 0.9 Å from the plane", "such_places_per_nm2": 2.96, "r²SCAN": {"site_without_the_guest": {"neighbours": "1 N at a mean 2.00 Å and 9 Ru at a mean 2.66 Å", "Voronoi_volume_A3": 12.8}, "guest_to_neighbours_A": {"N": [1.98], "Ru": [2.68, 2.69, 2.72, 2.74, 2.75, 2.75, 2.76, 2.81, 2.82]}, "guest_Voronoi_volume_A3": 13.1, "largest_move_of_the_host_A": 0.2, "guest_Bader_charge_e": 1.66, "guest_Hirshfeld_moment_muB": 0.0, "segregation_energy_eV": -0.77}}, {"form": "in place of Ru, 0.9 Å from the plane", "such_places_per_nm2": 2.96, "r²SCAN": {"site_without_the_guest": {"neighbours": "1 N at a mean 1.99 Å and 9 Ru at a mean 2.66 Å", "Voronoi_volume_A3": 12.8}, "guest_to_neighbours_A": {"N": [1.98], "Ru": [2.65, 2.68, 2.71, 2.72, 2.72, 2.73, 2.74, 2.79, 2.8]}, "guest_Voronoi_volume_A3": 13.2, "largest_move_of_the_host_A": 0.1, "guest_Bader_charge_e": 1.63, "guest_Hirshfeld_moment_muB": 0.0, "segregation_energy_eV": -0.74}}, {"form": "in place of Ru, 1.0 Å from the plane", "such_places_per_nm2": 0.99, "r²SCAN": {"site_without_the_guest": {"neighbours": "1 N at a mean 1.97 Å and 9 Ru at a mean 2.65 Å", "Voronoi_volume_A3": 12.6}, "guest_to_neighbours_A": {"N": [1.96], "Ru": [2.67, 2.67, 2.67, 2.71, 2.71, 2.71, 2.72, 2.72, 2.72]}, "guest_Voronoi_volume_A3": 13.2, "largest_move_of_the_host_A": 0.06, "guest_Bader_charge_e": 1.61, "guest_Hirshfeld_moment_muB": 0.0, "segregation_energy_eV": -0.6}}, {"form": "in place of Ru, 3.0 Å from the plane (the roomiest site)", "such_places_per_nm2": 2.96, "r²SCAN": {"site_without_the_guest": {"neighbours": "12 Ru at a mean 2.67 Å", "Voronoi_volume_A3": 13.5}, "guest_to_neighbours_A": {"Ru": [2.59, 2.67, 2.7, 2.7, 2.71, 2.71, 2.72, 2.72, 2.73, 2.73, 2.74, 2.75]}, "guest_Voronoi_volume_A3": 14.0, "largest_move_of_the_host_A": 0.08, "guest_Bader_charge_e": 1.43, "guest_Hirshfeld_moment_muB": 0.0, "segregation_energy_eV": -0.36}}], "lowest_form": {"segregation_energy_eV": {"r²SCAN": -1.78, "PBEsol": -1.84, "RPBE": -1.63}, "agreement": "The methods agree on the sign. In r²SCAN, PBEsol and RPBE the interface binds the guest. They span 0.21 eV, or 11% of the largest."}, "cohesion": {"method": "The cell is parted between its two materials by 13 Å of vacuum, with a dipole correction, and relaxed. The change in the work of separation is the guest's energy on the faces less that in its lowest form at the interface (Rice and Wang's measure), so a positive one strengthens it and a negative one embrittles it. This is ideal brittle parting, with no plasticity, and it matters only as far as the guest gathers there. r²SCAN relaxed 3 of the potential's forms on the faces. The two materials stay joined at the cell's second interface.", "lab_check": "This sort missed its lab check, of the sign of a guest's effect on adhesion. With the guest in the lowest form that counted on either face, r²SCAN (in some cases r²SCAN+rVV10) had the right sign in 12 of 13 cases where it lowers a measured adhesion, and in 6 of 11 where it raises one (3 of 11 before we found values on oxides' faces unsound, and stopped counting them). With the guest kept on the wire's face those were 9 of 13 and 9 of 11. Most of the measurements are loose, and a bare face can be far more reactive than a real one.", "doubts": ["Some of these results are doubtful; see the notes after them."], "with_the_guest_on_the_face_of_the_wire": {"form": "in place of Ru, 2.0 Å beneath the outermost plane of the face of Ru", "r²SCAN": {"site_without_the_guest": {"neighbours": "12 Ru at a mean 2.65 Å", "Voronoi_volume_A3": 13.2}, "guest_to_neighbours_A": {"Ru": [2.59, 2.59, 2.59, 2.71, 2.71, 2.72, 2.73, 2.73, 2.73, 2.73, 2.73, 2.73]}, "guest_Voronoi_volume_A3": 13.8, "largest_move_of_the_host_A": 0.06, "guest_Bader_charge_e": 1.46, "guest_Hirshfeld_moment_muB": 0.0, "change_in_work_function_eV": -0.07, "segregation_energy_eV": -0.49}, "PBEsol": {"guest_Hirshfeld_moment_muB": 0.0}, "RPBE": {"guest_Hirshfeld_moment_muB": 0.0}, "change_in_work_of_separation_eV_per_guest": {"r²SCAN": 1.29, "PBEsol": 1.41, "RPBE": 1.2}, "at_this_coverage": {"r²SCAN": {"J_m2": 0.2, "percent_of_the_clean_work": 6.7}}, "agreement": "The methods agree on the sign. In r²SCAN, PBEsol and RPBE it raises the work of this parting, which isn't the easiest. They span 0.21 eV, or 15% of the largest."}, "with_the_guest_on_the_face_of_the_other_material": {"form": "added, 1.0 Å beyond the outermost plane of the face of TaN", "r²SCAN": {"guest_to_neighbours_A": {"N": [1.92, 1.92, 1.92]}, "largest_move_of_the_host_A": 0.19, "guest_Bader_charge_e": 1.96, "guest_Hirshfeld_moment_muB": 0.06, "change_in_work_function_eV": -1.66, "segregation_energy_eV": -1.37}, "PBEsol": {"guest_Hirshfeld_moment_muB": 0.0}, "RPBE": {"guest_Hirshfeld_moment_muB": 0.0}, "change_in_work_of_separation_eV_per_guest": {"r²SCAN": 0.42, "PBEsol": 0.4, "RPBE": 0.56}, "at_this_coverage": {"r²SCAN": {"J_m2": 0.07, "percent_of_the_clean_work": 2.2}}, "agreement": "The methods agree on the sign. In r²SCAN, PBEsol and RPBE it raises the work of separation of the interface. They span 0.16 eV, or 29% of the largest."}, "notes_on_the_results": {"doubts": ["So its faces are metastable, and the value of a guest that disturbs them is unsure by up to about 0.5 eV."]}}, "structure": {"about": "The lowest form at the interface, relaxed in r²SCAN, in Å, from the guest outwards. The interface is normal to z.", "cell": [[10.817, 0.0, 0.0], [-5.409, 9.368, 0.0], [-5.409, 3.123, 22.328]], "atoms": "Ta 0.00 0.00 0.00; N -1.50 0.42 1.37; N 1.36 1.18 1.32; N 0.60 -1.66 1.37; Ru 1.19 -2.31 -0.51; Ru 2.68 0.03 -0.44; Ru 1.34 2.32 -0.49; Ru -2.78 0.12 -0.38; Ru -1.53 -2.37 -0.46; Ru -1.40 2.47 -0.45; Ru 1.25 -0.72 -2.50; Ru -1.44 -0.72 -2.46; Ru -0.10 1.59 -2.48; Ta -1.06 -1.23 2.63; Ta -0.24 1.67 2.61; Ta 1.87 -0.50 2.58; N -2.27 -2.42 1.42; N -0.67 3.34 1.36; N 3.51 -0.99 1.31; Ru 2.61 1.60 -2.53; Ru -0.11 -3.07 -2.55; Ru -2.79 1.60 -2.50; Ta -3.13 0.91 2.60; N -1.46 0.44 4.08; Ta 1.05 -3.36 2.58; Ta 2.65 2.37 2.58; N 0.64 -1.71 4.07; N 1.45 1.17 4.06; Ru 3.91 -2.28 -0.37; N -4.37 -0.26 1.34; Ru -0.12 0.05 -4.58; Ru -0.12 -4.63 -0.50; N -3.59 2.59 1.46; Ru 4.03 2.34 -0.48; Ru 3.97 -0.74 -2.50; Ru 2.62 -3.08 -2.52; Ru -4.07 2.44 -0.47; Ru 1.25 3.97 -2.50; Ru -2.81 -3.07 -2.52; Ru -4.15 -0.73 -2.48; Ru -1.44 3.96 -2.50; N 2.29 4.09 1.43; N 2.68 -3.91 1.42; Ta -3.97 -1.95 2.56; Ta -2.30 3.79 2.58; Ta -1.88 -4.09 2.57; Ta 0.60 4.54 2.56; N -2.29 -2.44 4.06; Ru 2.59 -4.57 -0.46; N -0.63 3.33 4.06; Ru 2.60 0.05 -4.64; Ru 1.24 -2.29 -4.65; Ru 1.24 2.40 -4.62; Ru -1.48 -2.29 -4.64; Ta 3.94 -2.67 2.56; Ta 4.76 0.21 2.55; Ru 5.39 0.08 -0.41; Ru -1.47 2.40 -4.62; Ru -2.82 0.05 -4.63; N 3.54 -0.99 4.04; Ta -1.03 -1.24 5.48; Ta -0.20 1.65 5.48; Ta 1.89 -0.51 5.46; N -4.37 -0.28 4.04; N -3.54 2.59 4.07; N 2.28 4.05 4.06; N 2.71 -3.87 4.05; Ru -5.50 1.61 -2.53; Ru -4.16 3.95 -2.54; Ta -3.11 0.92 5.47; Ru 3.94 -2.29 -4.64; Ta 1.06 -3.40 5.46; Ta 2.71 2.37 5.46; N 5.59 -3.16 1.26; Ru 3.95 2.40 -4.64; Ru -0.12 -4.63 -4.66; Ta -5.23 3.09 2.58; Ru 5.31 -3.07 -2.48; Ru -4.17 2.40 -4.64; Ru 1.21 -0.71 -6.78; N -6.51 1.93 1.44; Ru -0.14 1.62 -6.76; Ru -1.49 -0.72 -6.77; Ta -3.95 -1.96 5.46; Ta -2.28 3.80 5.47; Ru 5.30 0.05 -4.63; Ru 2.58 -4.62 -4.64; N -1.43 0.44 6.89; Ru 6.69 -2.33 -0.40; N 0.66 -1.71 6.86; Ru 5.33 -4.68 -0.35; Ta 0.63 4.53 5.46; N 1.47 1.17 6.88; Ta 3.96 -2.68 5.45; Ru 2.56 1.62 -6.77; Ru -0.14 -3.05 -6.80; Ru -2.83 1.62 -6.77; N -5.61 4.78 1.47; N 5.61 -3.16 4.03; N -2.27 -2.44 6.86; N -0.61 3.32 6.88; N 3.56 -0.99 6.88; N -6.46 1.89 4.06; Ru 3.93 -0.71 -6.78; Ru 2.56 -3.05 -6.80; N -3.52 2.58 6.86; Ta -6.02 0.20 5.46; Ta -5.19 3.08 5.46; N -4.35 -0.29 6.88; Ru -6.86 3.95 -2.54; Ru 5.29 -4.62 -4.63; N -5.61 4.78 4.07; Ru 6.64 -2.29 -4.64; Ta -0.98 -1.24 8.35; Ta -0.17 1.63 8.38; Ta 1.92 -0.51 8.34; Ru 5.28 1.62 -6.80; Ru 1.22 -5.40 -6.81; Ru -0.16 0.07 -8.87; Ta -3.08 0.89 8.34; Ta 1.09 -3.42 8.33; Ru 5.26 -3.06 -6.78; N -2.68 5.49 6.86; Ru 2.56 0.07 -8.89; Ru 1.20 2.40 -8.88; Ru 1.19 -2.27 -8.93; Ru 8.02 -4.73 -0.45; Ru -1.51 2.42 -8.88; Ru -1.53 -2.29 -8.92; Ru -2.87 0.06 -8.89; N 5.63 -3.16 6.88; Ta -3.92 -1.97 8.35; Ta -2.25 3.77 8.35; Ru 6.63 -0.73 -6.77; Ta 0.64 4.52 8.34; Ru 3.92 -5.40 -6.78; N -6.43 1.88 6.86; Ta 3.99 -2.68 8.35; N 0.70 -1.77 9.48; N -1.45 0.38 9.59; N 1.55 1.15 9.59; Ru 3.90 -2.26 -8.93; Ru 3.92 2.40 -8.92; N -5.60 4.76 6.84; N -2.23 -2.46 9.49; Ru -0.16 -4.61 -8.94; Ru -4.21 2.41 -8.93; N -0.62 3.36 9.59; Ta -5.18 3.06 8.33; Ta -5.99 0.19 8.35; N 3.58 -0.99 9.59; Ru 8.00 -4.63 -4.64; Ru 2.54 -4.59 -8.92; Ru 5.27 0.06 -8.93; N -3.55 2.58 9.48; Ta -7.27 5.25 5.46; N -4.32 -0.30 9.59; Ru 6.62 -5.41 -6.78; Ru 7.96 -3.07 -6.80; Ru -0.17 1.63 -10.91; Ru 1.24 -0.65 -10.95; Ru -1.46 -0.76 -10.96; N -2.68 5.46 9.49; Ru 5.25 -4.60 -8.89; Ru 6.59 -2.28 -8.93; Ru 2.55 1.71 -10.96; Ru -0.15 -3.05 -11.00; Ru -2.85 1.56 -10.95; N 5.64 -3.18 9.59; N -6.42 1.90 9.49; N -8.53 4.05 6.86; Ru 3.91 -0.60 -10.99; Ru 2.49 -3.01 -11.06; Ta -8.10 2.37 8.35; N -5.58 4.76 9.43; Ta -7.25 5.25 8.33; Ru 1.16 -5.41 -11.00; Ru 5.30 1.65 -11.06; Ru 5.14 -3.08 -10.99; Ru 9.33 -5.41 -6.82; Ru 3.81 -5.42 -10.96; Ru 7.96 -4.62 -8.93; Ru 6.67 -0.78 -10.99; N -8.48 4.09 9.48; Ru 6.51 -5.37 -10.95; Ru 7.92 -3.11 -11.06; Ru 9.28 -5.37 -11.00"}, "run_times": ["relaxations with the learned potential PET-MAD, which propose the guest's sites, 3 runs (96 to 187 atoms): 176 to 286 s each on 16 vCPUs (AMD EPYC).", "r²SCAN relaxation, 4 runs (96 to 97 atoms): 80 to 869 s each on 8 vCPUs (AMD EPYC, Intel Xeon).", "r²SCAN single point, with a search for lower electronic states, in the DFT code, 2 runs (96 atoms): 664 to 991 s each on 8 vCPUs (AMD EPYC).", "PBEsol stresses of the perfect crystal, for its lattice, in the DFT code (2 atoms): 13 s on 16 vCPUs (AMD EPYC).", "PBEsol single point, with a search for lower electronic states, in the DFT code, 2 runs (96 atoms): 512 to 578 s each on 8 vCPUs (AMD EPYC).", "RPBE stresses of the perfect crystal, for its lattice, in the DFT code (2 atoms): 13 s on 16 vCPUs (AMD EPYC).", "RPBE single point, with a search for lower electronic states, in the DFT code, 2 runs (96 atoms): 588 to 946 s each on 8 vCPUs (AMD EPYC, Intel Xeon).", "r²SCAN relaxation, 10 runs (187 atoms): 274 to 1,062 s each on 16 vCPUs (AMD EPYC, AMD EPYC 9755, Intel Xeon).", "r²SCAN single point, with a search for lower electronic states, in the DFT code, in which at least one calculation stopped for want of memory (187 atoms): 2,341 s on 16 vCPUs (AMD EPYC).", "r²SCAN single point, with a search for lower electronic states, in the DFT code, 2 runs (187 atoms): 135 to 385 s each on one H200.", "r²SCAN single point, with a search for lower electronic states, in the DFT code, 10 runs (187 to 188 atoms): 88 to 341 s each on one H100.", "PBEsol single point, with a search for lower electronic states, in the DFT code, 4 runs (187 to 188 atoms): 41 to 57 s each on one H100.", "PBEsol single point, with a search for lower electronic states, in the DFT code, 2 runs (187 atoms): 44 to 80 s each on one H200.", "RPBE single point, with a search for lower electronic states, in the DFT code, 4 runs (187 to 188 atoms): 44 to 67 s each on one H100.", "RPBE single point, with a search for lower electronic states, in the DFT code, 2 runs (187 atoms): 51 to 85 s each on one H200.", "r²SCAN relaxation (187 atoms): 21 s on one H200.", "r²SCAN relaxation, 3 runs (187 to 188 atoms): 22 to 28 s each on one H100."]}